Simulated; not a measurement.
{"formula": "Tl3NpSe3", "space_group": "P2_1/m", "property": "a calculation that gave no result", "of": {"calculation": "an absorption spectrum", "settings": {"gap": "HSE06", "wavelength": 589, "thickness": 500}}, "method": {"name": "an absorption spectrum, for the crystal as relaxed in r²SCAN+rVV10", "program": "dft"}, "notes": ["The remaining notes are on the crystal's structure and ground state.", "A partly filled 5f shell has several states in r²SCAN, and a calculation can end in one that is up to 0.1 eV per atom above the lowest, with another gap and another ranking of the magnetic orders.", "The ground state's moments on neptunium are the spins alone, without the orbital moments that spin–orbit coupling brings. The real moments on neptunium, and their order, may be quite different, or they may vanish.", "The ground state leaves out spin–orbit coupling, which may narrow or close its gap.", "r²SCAN+rVV10 can choose the wrong magnetic order, or give one to a crystal that really has none."], "caution": "The crystal's structure or ground state is in some doubt; see the notes after the results.", "structure": {"cell": {"a": 8.832, "b": 4.284, "c": 12.232, "beta": 80.12}, "sites": [["Tl", "2e", 0.097, 0.25, 0.1514], ["Tl", "2e", 0.1909, 0.25, 0.6474], ["Tl", "2e", 0.6764, 0.25, 0.6104], ["Np", "2e", 0.6077, 0.25, 0.1174], ["Se", "2e", 0.1645, 0.25, 0.8981], ["Se", "2e", 0.6231, 0.25, 0.8749], ["Se", "2e", 0.5688, 0.25, 0.3579]], "relaxed_in": "r²SCAN+rVV10", "starting_structure": "a calculated one from the Alexandria database"}, "ground_state": {"method": "r²SCAN+rVV10", "program": "dft", "energy_above_hull_meV_per_atom": 15, "magnetic_order": "ferromagnetic", "kind_of_order_is_decided_in_this_method": false}, "notes_on_the_results": {"notes": ["The electrons settled in another state when the spectrum was calculated.", "The remaining notes are on the crystal's structure and ground state.", "The crystal's relaxation moved far from the starting structure.", "The magnetic order is undecided, since the lowest states are too close to rank with confidence.", "The magnetic order is in doubt, since the runs that ranked the orders may have filled the orbitals differently.", "In r²SCAN+rVV10, a gap as narrow as this crystal's is often half the real one, or less."]}, "run_times": {"this_calculation": ["r²SCAN+rVV10 single point with independent-particle optics, with its SCF unconverged, 2 runs (14 atoms, 192 k-points, spin-polarised): 11 min (1 k-point for the optics, 43 empty bands) and 15 min (103 empty bands) on 16 vCPUs (Intel Xeon).", "r²SCAN+rVV10 single point with independent-particle optics (14 atoms, 192 k-points, 1 k-point for the optics, 43 empty bands, spin-polarised): 8.1 min on 16 vCPUs (Intel Xeon).", "Together these used 9.1 vCPU-hours."]}}